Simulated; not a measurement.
{"material": "amorphous SiO₂/largely crystalline HfO₂ with an oxide layer of 75% Tc and 25% Be", "family": "dipole layers between amorphous silica and largely crystalline hafnia", "design": {"dopant": "Be", "codopant": "Tc", "share": 75}, "added_cations_1e14_per_cm2": {"Be": 1.81, "Tc": 5.44}, "method": "Learned potentials made this structure. NEP89 quenched the two films, and PET-MAD relaxed them, and then, with every mass set to 25 u, melted the middle of the stack at 5000 K, held it at 3200 K for 4.5 ps, cooled it to 1400 K in 9 ps and then to 100 K, and relaxed it. r²SCAN at 500 eV (PAW, Γ point, dipole correction) then relaxed it for up to 12 steps, towards 0.12 eV/Å. Atoms tagged 0 stayed where the potentials put them, and those tagged 2 moved as one body. The undoped stacks' and crystalline oxides' values were calculated beforehand in the DFT code, with the same PAW files. A threshold shift is the vacuum step of a blank, which is the same stack with a layer of HfO₂, less this stack's. In trials with Tc alone, no chain of bonds joined the silica to the hafnia in 8 of 11 cells. The shift of such a cell is that of two separate faces with the oxide between them, and not of a bonded gate stack.", "check_against_measurements": "This method missed its check: for six elements, differences between mean shifts were 0.32 V off, where 0.25 was allowed and predicting no change gives 0.44. That supports a large change's direction, and not its size. The other quantities are unchecked. No measured shift was compared for Be. No measured shift was compared for Tc.", "limits": "There is no silicon channel, gate metal or fixed charge, and the layer was put at the interface by hand. The potentials have no explicit long-range electrostatics. PET-MAD's energies favour large dipoles more than r²SCAN's do, so it probably exaggerates differences between layers. The slab's free faces can set its gap. The melt's height is fixed by an assumed volume for each oxide, which the added thickness mostly repeats.", "note": "This is one small glass. Its step scatters from glass to glass by 0.6 to 1.2 V, depending on the layer, so only the mean of many is a prediction. A state's shares are as the DFT code divides it among the atoms, and another division would give other shares.", "zero_of_the_shifts": "The blank only adds HfO₂ to HfO₂, which should shift nothing, yet its vacuum step lies 0.26 ± 0.05 V from that of the stack with no layer, for an unknown cause. So the zero of these shifts is unsure by about that much, and those from the blank were mostly more negative than the measured ones.", "r2SCAN": {"vacuum_step_hafnia_less_silica_eV": -0.587, "slab_gap_eV": 0.462, "highest_filled_state_shares": {"O": 0.94, "Si": 0.0, "Hf": 0.05, "Tc": 0.0, "Be": 0.0}, "lowest_empty_state_shares": {"O": 0.49, "Si": 0.01, "Hf": 0.01, "Tc": 0.49, "Be": 0.0}, "threshold_shift_V": -1.103, "largest_force_left_eV_per_angstrom": 0.094, "dopants": {"Be": {"effective_coordination_number": 2.99, "oxygen_bond_angstrom": 1.541, "share_of_its_oxygens_on_Si": 0.5, "share_of_its_oxygens_on_Hf": 0.33}, "Tc": {"effective_coordination_number": 3.99, "oxygen_bond_angstrom": 1.721, "share_of_its_oxygens_on_Si": 0.12, "share_of_its_oxygens_on_Hf": 0.4}}, "Si_O_Si_bridges": 45, "oxygens_on_one_Si": 7, "O_O_bonds": 0}, "structure_from_the_learned_potentials": {"cell_angstrom": [10.5, 10.5, 31.0], "elements": "O O O O O O O O O Si O O Si Si O Si Si Si O O O O O O O Si O O O O O Si O O O O O O O O O O Si Si Si O Si O O O Si O O O Si Si O O Si Si Si O Si O Si Si O O Si O Si Si O Hf O O O O O O O Hf Hf O O O Hf Hf O Hf O O O Hf Hf O Hf O O O Hf O O O O O O Hf O O O O Hf O O Hf O Hf Hf O O O O Hf O Hf O O O O O Hf O Hf Hf O Hf Hf O Hf O Hf O O O O O O O O O Tc O O O Tc Be O O Be O Tc Tc O O O O O O Tc O O O O Tc", "tags": "1001000100101011101011011101100011011110001100100000001011101111101100002221211212211121211222111111121212112122211111221221121112222212212221221111111111111111111111111111111", "positions_angstrom": [[3.648, 1.019, 14.643], [7.977, 2.748, 6.726], [0.426, 9.484, 7.309], [3.868, 8.39, 14.378], [2.584, 2.646, 5.599], [4.185, 0.449, 6.06], [9.515, 9.741, 5.122], [1.749, 5.671, 9.806], [2.039, 4.202, 7.625], [7.746, 1.691, 7.922], [3.496, 10.461, 12.246], [6.371, 1.012, 7.465], [2.082, 1.052, 9.345], [0.568, 9.525, 5.682], [6.316, 4.596, 13.418], [5.435, 5.513, 9.417], [0.977, 5.313, 11.175], [9.56, 9.828, 8.097], [7.135, 9.265, 9.675], [1.297, 8.131, 5.185], [8.557, 6.217, 9.951], [5.511, 0.764, 10.581], [8.597, 4.931, 5.485], [8.61, 8.341, 11.684], [7.542, 2.17, 9.453], [3.105, 4.509, 13.42], [0.085, 3.268, 6.097], [8.282, 5.968, 12.534], [5.888, 7.058, 9.45], [8.351, 9.051, 7.341], [9.152, 0.88, 7.926], [5.559, 10.349, 6.718], [4.15, 3.492, 12.735], [0.101, 6.613, 11.568], [2.138, 6.81, 7.361], [0.642, 1.597, 9.77], [9.674, 9.496, 9.665], [6.626, 2.697, 11.821], [3.785, 5.777, 14.168], [9.245, 4.48, 8.069], [2.243, 1.184, 7.751], [7.773, 6.522, 7.436], [9.016, 6.803, 11.389], [4.761, 7.008, 14.579], [9.147, 3.828, 6.561], [1.614, 5.299, 5.302], [5.622, 3.894, 12.153], [8.038, 7.598, 5.099], [1.598, 0.23, 5.349], [6.657, 4.666, 8.696], [1.607, 3.85, 6.107], [4.051, 5.562, 8.619], [10.165, 6.702, 6.465], [6.602, 9.758, 5.578], [6.897, 1.494, 10.79], [1.216, 6.734, 6.026], [3.343, 1.7, 10.166], [6.057, 7.13, 13.624], [5.678, 8.655, 9.361], [2.69, 1.112, 6.182], [7.18, 5.92, 13.669], [2.554, 7.814, 11.956], [8.374, 9.546, 10.648], [4.605, 9.056, 10.473], [3.972, 0.127, 10.55], [8.066, 5.465, 8.616], [5.32, 4.906, 10.919], [8.063, 0.475, 11.357], [8.619, 6.443, 6.063], [5.19, 9.317, 7.95], [2.451, 5.576, 8.373], [8.099, 9.102, 5.729], [5.456, 3.944, 24.083], [3.987, 7.444, 25.471], [2.691, 2.197, 25.846], [4.115, 5.627, 21.984], [5.133, 9.194, 25.896], [6.77, 5.778, 22.252], [8.729, 2.052, 16.222], [7.986, 3.945, 23.893], [5.773, 2.213, 18.567], [6.573, 5.694, 24.374], [1.322, 2.197, 24.371], [1.638, 2.278, 22.273], [9.337, 5.633, 21.985], [2.83, 4.682, 17.252], [1.324, 9.196, 24.368], [4.654, 3.608, 17.921], [10.384, 2.194, 25.897], [3.104, 0.563, 21.725], [6.846, 7.313, 20.176], [2.692, 9.199, 25.843], [2.69, 5.7, 25.844], [3.986, 0.444, 25.473], [5.521, 9.001, 20.661], [1.462, 9.243, 22.092], [2.963, 3.941, 21.79], [1.97, 0.926, 20.186], [5.755, 4.035, 16.359], [7.225, 9.933, 16.525], [8.321, 3.755, 21.762], [2.736, 7.446, 23.886], [1.144, 1.149, 15.589], [5.131, 5.693, 25.896], [7.846, 7.444, 17.548], [7.941, 5.697, 25.85], [4.147, 2.295, 21.975], [5.669, 2.322, 20.596], [0.206, 3.946, 24.084], [6.731, 8.931, 22.2], [0.207, 7.446, 24.083], [10.385, 9.196, 25.896], [9.237, 7.445, 25.476], [7.528, 9.811, 19.258], [5.371, 5.749, 18.322], [6.911, 5.514, 16.814], [2.014, 5.026, 12.39], [0.275, 5.586, 20.559], [3.985, 3.943, 25.474], [7.987, 0.446, 23.892], [1.503, 7.477, 20.368], [7.943, 2.197, 25.851], [7.988, 7.444, 23.892], [5.6, 5.676, 20.521], [9.678, 4.008, 20.041], [6.574, 2.196, 24.376], [3.968, 9.153, 22.0], [8.29, 4.322, 17.705], [4.914, 0.401, 20.458], [2.736, 0.446, 23.887], [5.458, 0.446, 24.084], [9.239, 0.444, 25.475], [0.208, 0.446, 24.08], [1.322, 5.697, 24.37], [2.991, 7.364, 21.798], [5.133, 2.194, 25.901], [6.574, 9.195, 24.373], [0.466, 2.29, 20.506], [5.46, 7.444, 24.083], [9.236, 3.945, 25.478], [7.942, 9.198, 25.849], [8.077, 7.331, 21.794], [2.734, 3.946, 23.889], [10.384, 5.696, 25.898], [1.566, 5.684, 22.21], [5.251, 6.919, 16.117], [0.028, 9.923, 19.571], [1.258, 6.398, 15.675], [0.023, 4.045, 10.987], [0.381, 3.506, 16.988], [4.316, 7.385, 20.259], [7.045, 8.95, 17.863], [5.334, 8.596, 18.166], [9.523, 2.174, 21.782], [3.262, 2.199, 17.062], [2.577, 1.993, 15.477], [0.103, 2.798, 10.296], [9.424, 9.087, 21.982], [1.333, 9.466, 13.683], [4.683, 7.096, 17.638], [0.571, 6.031, 18.352], [9.372, 2.92, 17.491], [0.174, 8.814, 20.787], [7.828, 5.881, 15.128], [2.366, 3.573, 14.588], [4.345, 3.935, 20.02], [9.676, 1.755, 18.754], [1.649, 3.995, 20.254], [6.849, 2.326, 22.202], [1.86, 6.104, 17.214], [3.036, 7.325, 17.639], [9.595, 7.396, 20.225], [2.504, 10.058, 9.834], [6.902, 4.062, 20.306], [2.806, 9.04, 13.035]]}, "structure_after_r2SCAN": {"cell_angstrom": [10.5, 10.5, 31.0], "elements": "O O O O O O O O O Si O O Si Si O Si Si Si O O O O O O O Si O O O O O Si O O O O O O O O O O Si Si Si O Si O O O Si O O O Si Si O O Si Si Si O Si O Si Si O O Si O Si Si O Hf O O O O O O O Hf Hf O O O Hf Hf O Hf O O O Hf Hf O Hf O O O Hf O O O O O O Hf O O O O Hf O O Hf O Hf Hf O O O O Hf O Hf O O O O O Hf O Hf Hf O Hf Hf O Hf O Hf O O O O O O O O O Tc O O O Tc Be O O Be O Tc Tc O O O O O O Tc O O O O Tc", "tags": "1001000100101011101011011101100011011110001100100000001011101111101100002221211212211121211222111111121212112122211111221221121112222212212221221111111111111111111111111111111", "positions_angstrom": [[3.414, 1.011, 14.783], [7.977, 2.748, 6.726], [0.426, 9.484, 7.309], [3.748, 8.482, 14.41], [2.584, 2.646, 5.599], [4.185, 0.449, 6.06], [9.515, 9.741, 5.122], [1.724, 5.684, 9.799], [2.039, 4.202, 7.625], [7.746, 1.691, 7.922], [3.522, 10.562, 12.27], [6.371, 1.012, 7.465], [2.09, 1.062, 9.342], [0.568, 9.525, 5.682], [6.293, 4.626, 13.448], [5.438, 5.52, 9.417], [0.95, 5.334, 11.169], [9.56, 9.828, 8.097], [7.122, 9.281, 9.668], [1.297, 8.131, 5.185], [8.489, 6.161, 10.018], [5.513, 0.784, 10.561], [8.597, 4.931, 5.485], [8.57, 8.354, 11.676], [7.538, 2.188, 9.45], [3.067, 4.576, 13.433], [0.085, 3.268, 6.097], [8.235, 6.083, 12.69], [5.872, 7.07, 9.452], [8.351, 9.051, 7.341], [9.152, 0.88, 7.926], [5.559, 10.349, 6.718], [4.126, 3.566, 12.769], [0.04, 6.603, 11.579], [2.138, 6.81, 7.361], [0.649, 1.593, 9.782], [9.664, 9.498, 9.667], [6.593, 2.717, 11.831], [3.674, 5.84, 14.247], [9.245, 4.48, 8.069], [2.243, 1.184, 7.751], [7.773, 6.522, 7.436], [8.95, 6.798, 11.444], [4.624, 7.088, 14.666], [9.147, 3.828, 6.561], [1.614, 5.299, 5.302], [5.607, 3.932, 12.174], [8.038, 7.598, 5.099], [1.598, 0.23, 5.349], [6.657, 4.666, 8.696], [1.607, 3.85, 6.107], [4.051, 5.562, 8.619], [10.165, 6.702, 6.465], [6.602, 9.758, 5.578], [6.891, 1.522, 10.789], [1.216, 6.734, 6.026], [3.347, 1.72, 10.16], [5.933, 7.166, 13.728], [5.666, 8.665, 9.368], [2.69, 1.112, 6.182], [7.083, 5.978, 13.786], [2.38, 8.047, 12.011], [8.358, 9.559, 10.639], [4.608, 9.072, 10.5], [3.975, 0.148, 10.549], [8.066, 5.465, 8.616], [5.329, 4.935, 10.931], [8.051, 0.491, 11.352], [8.619, 6.443, 6.063], [5.19, 9.317, 7.95], [2.451, 5.576, 8.373], [8.099, 9.102, 5.729], [5.062, 4.262, 24.379], [3.593, 7.762, 25.766], [2.297, 2.515, 26.141], [3.747, 5.919, 22.258], [4.739, 9.512, 26.192], [6.364, 6.111, 22.524], [8.471, 2.264, 16.259], [7.592, 4.263, 24.189], [5.427, 2.489, 18.859], [6.179, 6.012, 24.67], [0.928, 2.515, 24.666], [1.244, 2.601, 22.541], [8.949, 5.964, 22.296], [2.45, 4.828, 17.514], [0.93, 9.514, 24.664], [4.354, 3.872, 18.177], [9.99, 2.512, 26.193], [2.731, 0.899, 22.018], [6.468, 7.625, 20.429], [2.298, 9.517, 26.139], [2.296, 6.018, 26.14], [3.592, 0.762, 25.769], [5.12, 9.302, 20.958], [1.027, 9.704, 22.392], [2.575, 4.254, 22.08], [1.667, 1.278, 20.442], [5.496, 4.242, 16.606], [6.956, 10.103, 16.785], [7.968, 4.034, 22.05], [2.342, 7.764, 24.182], [0.93, 1.397, 15.737], [4.737, 6.011, 26.192], [7.551, 7.633, 17.801], [7.547, 6.015, 26.145], [3.78, 2.631, 22.271], [5.296, 2.631, 20.903], [-0.188, 4.264, 24.38], [6.314, 9.223, 22.484], [-0.187, 7.764, 24.379], [9.991, 9.514, 26.192], [8.843, 7.763, 25.772], [7.127, 10.04, 19.507], [5.08, 5.99, 18.515], [6.65, 5.718, 17.01], [2.005, 5.107, 12.384], [-0.121, 5.934, 20.871], [3.591, 4.261, 25.77], [7.593, 0.764, 24.187], [1.085, 7.872, 20.727], [7.549, 2.515, 26.146], [7.594, 7.762, 24.187], [5.229, 5.973, 20.782], [9.314, 4.345, 20.378], [6.18, 2.514, 24.672], [3.539, 9.453, 22.256], [8.093, 4.525, 17.867], [4.558, 0.71, 20.768], [2.342, 0.764, 24.183], [5.064, 0.764, 24.379], [8.845, 0.762, 25.77], [-0.186, 0.764, 24.375], [0.928, 6.015, 24.666], [2.624, 7.634, 22.088], [4.739, 2.512, 26.196], [6.18, 9.513, 24.669], [0.117, 2.622, 20.751], [5.066, 7.762, 24.378], [8.842, 4.263, 25.773], [7.548, 9.516, 26.144], [7.669, 7.625, 22.09], [2.34, 4.264, 24.185], [9.99, 6.014, 26.194], [1.189, 5.999, 22.501], [5.014, 7.067, 16.234], [-0.409, 10.374, 20.024], [0.955, 6.605, 15.907], [0.025, 4.039, 11.018], [0.046, 3.986, 16.653], [3.928, 7.67, 20.523], [6.718, 9.13, 18.118], [4.999, 8.774, 18.282], [9.123, 2.416, 21.961], [3.107, 2.399, 17.126], [2.425, 2.111, 15.568], [0.112, 2.791, 10.322], [8.963, 9.424, 22.348], [1.289, 9.76, 13.764], [4.411, 7.28, 17.771], [0.282, 6.325, 18.606], [9.21, 3.244, 17.389], [-0.267, 9.196, 21.196], [7.596, 5.94, 15.302], [2.297, 3.633, 14.591], [3.982, 4.24, 20.259], [9.777, 2.261, 18.7], [1.283, 4.352, 20.532], [6.474, 2.646, 22.492], [1.548, 6.293, 17.441], [2.77, 7.482, 17.794], [9.206, 7.764, 20.53], [2.512, 10.071, 9.849], [6.544, 4.368, 20.593], [2.725, 9.232, 13.103]]}, "run_times": ["melt and quench of 2 cells with the learned potential PET-MAD, 64 runs (175 atoms): 2,237 to 7,540 s each on 4 vCPUs (AMD EPYC, Intel Xeon).", "r²SCAN relaxation, 126 runs (175 atoms): 213 to 1,659 s each on 16 vCPUs (AMD EPYC, Intel Xeon).", "HSE06 single point, 3 runs (175 atoms): 982 to 1,616 s each on 16 vCPUs (AMD EPYC, Intel Xeon)."]}